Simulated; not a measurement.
{"fragment": "SiH3Cl", "formula": "SiH3Cl", "face": "W(110)", "about": "Part of a network of reactions for the thermal atomic layer deposition of W on itself. The slab was cut from the crystal at rev-vdW-DF2's lattice (a = 3.172 Å), and is 6.7 Å thick, with its lowest 50% of atoms held. In rev-vdW-DF2's tests of this slab with Cl, CO and an adatom, a finer k-mesh than the energies' moved an energy of adsorption by up to 0.04 eV (2.1%), a wider cell (where the site was the same) by 0.010 eV (0.5%), and more held layers by 0.02 eV (0.8%), where the percentages are of those energies' mean size.", "method": "Plane-wave PAW DFT. rev-vdW-DF2 made the structures and vibrations, from starts that learned potentials proposed, and r²SCAN+rVV10, optB88-vdW and RPBE are single points on those structures. optB88-vdW is close kin to rev-vdW-DF2, so their agreement shows little, and RPBE has no dispersion, so it binds large fragments too weakly. A star marks what is adsorbed. Each fragment is alone in its cell on a clean face, where a film that grows is crowded and rough. Energies are electronic, with no zero-point energy unless they say so. The slab is W64, with its lowest 32 atoms held, in a cell of 1.14 nm² by 25 Å, with a dipole correction. Its k-mesh is 3×3 for structures and 3×3 for energies, which are extrapolated from a Gaussian smearing of 0.2 eV. Each energy had a search for lower electronic states. rev-vdW-DF2's also tested for a magnet, and the other methods have spin only where it found one. Free molecules and solids were relaxed in rev-vdW-DF2 too, in cells and meshes of their own, and each method has one cutoff for them and the slab. Atoms count as bonded within 1.22 times the sum of their covalent radii plus 0.1 Å, and hollows of different stacking aren't told apart. Wavenumbers are with the slab held still, so by the reduced mass the stretch of a bond to one of its atoms is too low, by up to about half where that atom is much the lighter.", "search": "The learned potential PET-MAD relaxed 40 starts, which were made by bringing the free molecule down onto the face, and as that could put its centre on the slab, 24 more that were docked. It then tried 16 changes to the lowest. Another learned potential relaxed 96 more starts. DFT relaxed 3 of the proposed structures.", "known_errors": ["Against 9 binding energies of H, O and small molecules on Ru, Rh and Ir, derived from measurements, the mean absolute error was 0.33 eV (29% of the mean size) in rev-vdW-DF2, 0.49 (43%) in r²SCAN+rVV10, 0.33 (29%) in optB88-vdW and 0.29 (25%) in RPBE. In rev-vdW-DF2, all of them were too strong. RPBE's error is mostly that of NH₃ and two alkanes, which it binds too weakly or not at all. In rev-vdW-DF2, 7 differences between them of over 0.2 eV (0.61 on average) were 25% off, and 100% had the right sign. So rev-vdW-DF2 missed our pass mark (0.2 eV and 25%, with differences under 50% off and 85% right in sign). Trends between faces are barely tested. No measured case had a halogen, a precursor or a large ligand, or was on Mo or a compound.", "A random 75 early fragments were searched again, about three times as hard and from another seed. In rev-vdW-DF2 that found a state over 0.1 eV lower (3% of a mean formation energy) in 6 of them, by at most 0.8 eV. The larger ones among them had had about 50 to 65 starts on PET-MAD, where later ones have 112."], "first_starts_that_became_something_else_on_PET-MAD": {"SiH2* + Cl* + H*": 12, "SiH2Cl* + H*": 11, "SiH3* + Cl*": 4, "SiHCl* + 2 H*": 1}, "adsorption_energy_eV": {"reaction": "SiH3Cl(g) → SiH3Cl*", "rev-vdW-DF2": -2.74, "r²SCAN+rVV10": -3.22, "optB88-vdW": -2.51, "RPBE": -2.07, "range": "1.15 eV, 44% of their mean size (0.71 eV without RPBE)", "signs": "agree"}, "formation_energy_eV": {"reaction": "SiH4(g) + HCl(g) → SiH3Cl* + H2(g)", "rev-vdW-DF2": -3.49, "r²SCAN+rVV10": -4.01, "optB88-vdW": -3.3, "RPBE": -2.75, "range": "1.26 eV, 37% of their mean size (0.71 eV without RPBE)", "signs": "agree"}, "desorption": {"about": "Whole, by detailed balance with an ideal gas, assuming that every collision sticks with no barrier, on 15 sites a nm². It may react sooner. The adsorbate's atoms vibrate harmonically on a rigid slab, with imaginary modes and those under 50 cm⁻¹ raised to that, which understates the entropy of what is loosely bound.", "°C": [200, 300, 400], "rev-vdW-DF2_zero_point_change_on_adsorbing_eV": -0.05, "free_energy_of_adsorption_at_10_Pa_eV": {"rev-vdW-DF2": [-1.54, -1.29, -1.04], "r²SCAN+rVV10": [-2.03, -1.77, -1.52], "optB88-vdW": [-1.32, -1.07, -0.82], "RPBE": [-0.88, -0.62, -0.37]}, "log10_rate_constant_per_s": {"rev-vdW-DF2": [-12.5, -7.4, -3.9], "r²SCAN+rVV10": [-17.6, -11.6, -7.5], "optB88-vdW": [-10.1, -5.4, -2.2], "RPBE": [-5.4, -1.5, 1.1], "range": [12.2, 10.1, 8.6], "range_without_RPBE": [7.5, 6.2, 5.3]}}, "in_rev-vdW-DF2": {"bonded": "Si to 3 W; H to 1 W (×3)", "bonds_to_the_slab_Å": {"Si1–W(s)": [2.51, 2.51, 2.61], "H2–W(s)": [1.82], "H3–W(s)": [1.82], "H4–W(s)": [1.86]}, "own_bonds_Å": {"Si1–H2": 1.75, "Si1–H3": 1.75, "Si1–H4": 1.73, "Si1–Cl5": 2.06}, "bader_charge_e": -0.71, "bader_charges_e": {"Si1": 1.52, "H2": -0.49, "H3": -0.49, "H4": -0.52, "Cl5": -0.72}, "work_function_eV": {"clean": 5.02, "with_it": 5.09}, "d_band_centre_of_the_bonded_atoms_when_clean_eV": 0.0, "largest_move_of_a_slab_atom_Å": 0.1, "wavenumbers_cm-1": "60 77 209 229 260 360 367 573 576 951 984 1019 1482 1617 1625", "structure_Å": "Si1 0.00 0.00 1.89; H2 1.18 1.29 1.84; H3 -0.82 -1.54 1.84; H4 -1.41 1.00 1.92; Cl5 0.22 -0.15 3.94; W(s) -1.52 1.07 0.06; W(s) -0.55 -1.60 0.04; W(s) 1.33 1.05 0.04"}, "doubts": ["Some of these results are doubtful; see the notes after them."], "notes_on_the_results": {"doubts": ["In DFT 2 of its 3 starts didn't stay whole, and the lowest of those became SiH3* + Cl*, so this minimum may be a high and short-lived one, whose energy is no guide to how strongly the face binds it."]}, "run_times": ["a search for a fragment's poses with the learned potential PET-MAD (69 atoms): 196 s on 16 vCPUs (AMD EPYC).", "relaxations with a learned potential, and not DFT (69 atoms): 22 s on one shared H100.", "rev-vdW-DF2 relaxation of a slab, 4 runs (64 to 69 atoms): 78 to 332 s each on 16 vCPUs (AMD EPYC, Intel Xeon).", "rev-vdW-DF2 single point on a slab, with a search for lower electronic states, 3 runs (64 to 69 atoms): 122 to 529 s each on 16 vCPUs (AMD EPYC, Intel Xeon).", "r²SCAN+rVV10 single point on a slab, with a search for lower electronic states, 2 runs (64 to 69 atoms): 151 to 468 s each on 16 vCPUs (AMD EPYC, Intel Xeon).", "optB88-vdW single point on a slab, with a search for lower electronic states, 2 runs (64 to 69 atoms): 45 to 153 s each on 16 vCPUs (AMD EPYC, Intel Xeon).", "RPBE single point on a slab, with a search for lower electronic states, 2 runs (64 to 69 atoms): 29 to 45 s each on 16 vCPUs (AMD EPYC).", "rev-vdW-DF2 force constants of an adsorbate by finite differences in the DFT code (69 atoms): 1,085 s on 16 vCPUs (Intel Xeon)."]}